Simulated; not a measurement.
{"formula": "C5NCl5", "space_group": "Pc", "property": "spin–orbit splittings at the band edges", "method": {"name": "r²SCAN with spin–orbit coupling", "program": "dft", "known_error": "In our tests on 11 semiconductors with no atom heavier than tellurium, r²SCAN's split-off energies were typically 5% under the measured ones (in Carrier and Wei, arXiv:cond-mat/0403409), while its gaps are usually too narrow, and its spin splittings have had only one test against measurement (Sakano et al., arXiv:1205.3005)."}, "notes": ["The bands, and so the gap, were made self-consistent with spin–orbit coupling, with no atom moved.", "Coordinates of k are in the reciprocal axes of the conventional cell.", "The remaining notes are on the crystal's structure and ground state.", "In a crystal of molecules, the gap in r²SCAN+rVV10 was typically 35 to 45% narrower than by G₀W₀ in our tests."], "structure": {"cell": {"a": 5.261, "b": 5.15, "c": 14.714, "beta": 99.2}, "sites": [["C", "2a", 0, 0.0516, 0], ["C", "2a", -0.0058, 0.2157, 0.9238], ["C", "2a", 0.1965, 0.0798, 0.0756], ["C", "2a", 0.1899, 0.4004, 0.9275], ["C", "2a", 0.3797, 0.2734, 0.0707], ["N", "2a", 0.3745, 0.4267, 0.9988], ["Cl", "2a", 0.2091, 0.1177, 0.6694], ["Cl", "2a", 0.1973, 0.3892, 0.3367], ["Cl", "2a", 0.6279, 0.3194, 0.1606], ["Cl", "2a", 0.7698, 0.1804, 0.5003], ["Cl", "2a", 0.7567, 0.1893, 0.831]], "relaxed_in": "r²SCAN+rVV10", "starting_structure": "a calculated one from the Materials Cloud three-dimensional crystals database, as copied in the data set Massive Atomic Diversity"}, "values": {"r²SCAN_gap_without_the_coupling_eV": 3.55, "r²SCAN_gap_with_the_coupling_eV": 3.55, "valence_top_at": "zone-boundary point k = (0.5, 0, 0)", "conduction_bottom_at": "zone-boundary point k = (0.5, 0, 0)", "valence_spin_splitting_meV": 0, "valence_spin_splitting_coefficient_α_eV_Å": "under 0.05", "conduction_spin_splitting_meV": 0, "conduction_spin_splitting_coefficient_α_eV_Å": "under 0.05"}, "ground_state": {"method": "r²SCAN+rVV10", "program": "dft", "energy_above_hull_meV_per_atom": 77, "magnetic_order": "none"}, "notes_on_the_results": {"notes": ["Without the coupling, neither edge is a threefold level that lies clear of the other bands, so no split-off energy is given.", "Spins at the valence edge: the band's two branches lie within 1 meV of each other. Near the zone-boundary point k = (0.5, 0, 0) they have no splitting that is linear in k, or one with a coefficient under 0.05 eV Å.", "Spins at the conduction edge: the band's two branches lie within 1 meV of each other. Near the zone-boundary point k = (0.5, 0, 0) they have no splitting that is linear in k, or one with a coefficient under 0.05 eV Å."]}, "run_times": {"this_property": ["r²SCAN single point (22 atoms, 30 k-points): 19 s on 4 vCPUs (Intel Xeon).", "r²SCAN single point (22 atoms, 100 k-points): 17 s on 16 vCPUs (Intel Xeon).", "r²SCAN single point with band energies (22 atoms, 30 k-points, bands at 83 k-points): 29 s on 16 vCPUs (Intel Xeon).", "r²SCAN single point with band energies (22 atoms, 30 k-points, bands at 11 k-points): 29 s on 4 vCPUs (Intel Xeon).", "r²SCAN+SOC single point with band energies (22 atoms, 30 k-points, with a search for the band edges over many further k-points): 3.9 min on 16 vCPUs (Intel Xeon).", "Together these used 78 vCPU-minutes."]}}